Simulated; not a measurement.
{"formula": "YThPt6", "space_group": "P4/mmm", "property": "orbital make-up of the electronic states", "method": {"name": "r²SCAN, with Löwdin's projections of the states", "program": "our DFT code", "known_error": "In our tests on 61 crystals, our DFT code and VASP agreed within 0.05 eV on a centre and 1 point on a share nine times in ten, but another choice of orbitals often changes a share by 10 to 60% of itself, and typically moves a centre by 0.1 eV, or by 0.3 for an early metal's d and 0.7 for a metal's p."}, "notes": ["Our DFT code projects the states on free atoms' orbitals, made orthogonal by Löwdin's method, and our own script averages over energy, so counts and shares are approximate.", "A shell's centre is the mean energy of the middle 80% of its filled states, over all its element's atoms, and its marks are the means around their 10% and 90% points. Its count includes its share of the bonds, so a formally empty shell has one too.", "Energies are from the Fermi level, and states are counted down to −12 eV, or −17 for Y 4d and Th 6d. A shell may have gaps between its marks, so its centre is a mean and needn't be a level. Weight in a distant band can pull a mark far out, and the centre too.", "Densities of states are of both spins, and are converged to about 5%, except beside narrow peaks and in dips. Those at the Fermi level are averaged over about 0.1 eV, so beside a steep edge they take in its tail.", "The rest of the states lies in shells that aren't named, such as most elements' outer s, or in no orbital, as between the atoms. Most metals' empty p shells aren't projected on, so their neighbours' counts and shares take in part of that weight.", "The d shells of Y and Th are wide enough to take in part of the neighbours' states, so their weight in the filled states and at the Fermi level can be too high.", "The f shell of Th is empty in the free atom, so its count is mixed in from other states, and its weight in the filled states and at the Fermi level depends much on the projection.", "These states are calculated without spin–orbit coupling, which would split Pt 5d, Th 5f and Th 6d."], "values": {"filled_shells": {"Y 4d": {"electrons_per_atom": 2.1, "centre_eV": -3.4, "lower_mark_eV": -5.5, "upper_mark_eV": -0.8}, "Th 6d": {"electrons_per_atom": 2.8, "centre_eV": -3.88, "lower_mark_eV": -5.9, "upper_mark_eV": -0.9}, "Th 5f": {"electrons_per_atom": 0.7, "centre_eV": -2.88, "lower_mark_eV": -4.8, "upper_mark_eV": -1.1}, "Pt 5d": {"electrons_per_atom": 8.9, "centre_eV": -3.09, "lower_mark_eV": -5.0, "upper_mark_eV": -1.1}}, "states_at_the_fermi_level_per_eV_per_atom": 0.37, "mean_states_per_eV_per_atom_in_ranges_from_the_fermi_level": {"−1.5 to 0 eV": 0.8, "−0.3 to 0 eV": 0.57, "0 to 0.3 eV": 0.19, "0 to 1.5 eV": 0.094}, "shares_at_the_fermi_level_percent": {"Pt 5d": 72, "Y 4d": 5, "Th 6d": 5, "Th 5f": 2, "the rest": 16}, "states_at_the_fermi_level_per_eV_per_atom_of_its_element": {"Y 4d": 0.15, "Th 6d": 0.15, "Th 5f": 0.046, "Pt 5d": 0.36}}, "structure": {"cell": {"a": 4.164, "c": 8.276}, "sites": [["Y", "1a", 0, 0, 0], ["Th", "1b", 0, 0, 0.5], ["Pt", "1c", 0.5, 0.5, 0], ["Pt", "1d", 0.5, 0.5, 0.5], ["Pt", "4i", 0, 0.5, 0.2457]], "relaxed_in": "r²SCAN", "starting_structure": "a calculated one from the Alexandria database"}, "ground_state": {"method": "r²SCAN", "program": "our DFT code", "energy_above_hull_meV_per_atom": 0, "magnetic_order": "none"}, "notes_on_the_results": {"notes": ["Within 1.5 eV of the Fermi level the density of states, per eV and atom and averaged over about 0.1 eV, is highest (1.05) at the lower end of that range. Within 1.5 eV of the Fermi level it is lowest (0.036) at +1.20 eV."]}, "run_times": {"this_property": ["Our DFT code, r²SCAN single point with density of states (8 atoms, 405 k-points, 2,048-point k-mesh for the density of states): 17 s on 16 vCPUs (Intel Xeon)."]}}